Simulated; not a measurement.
{"formula": "MgBeSi2P4", "space_group": "I-4", "property": "point defect", "of": {"defect": "P vacancy"}, "method": {"name": "HSE06 supercell at one k-point, with the atoms held where r²SCAN left them after a search in PBEsol, and corrected for its size", "program": "VASP 6.6.1, with our DFT code for the band gap and the permittivities, and pydefect 0.10.1 for the correction", "known_error": "Seven anion vacancies' levels were 0.5 eV from measured ones on average."}, "notes": ["Charges from +3 to −1 were calculated, in a supercell of 48 atoms whose images lie 10.0 Å apart. There, at one mean-value k-point, away from Γ, VASP relaxed 13 defect structures with PBEsol, and then, with r²SCAN, the best at each charge that the defect held. A relaxation stops, often at its first step in the second functional, once it is predicted to gain under 4 meV more in the first or 8 meV in the second, and that gain is counted. One that runs out of steps may have up to 50 meV left. The size correction (after Kumagai and Oba) uses a static permittivity of 10.1 to 10.4 by axis.", "The remaining notes are on the crystal's structure and ground state.", "The gap in r²SCAN is typically 20 to 30% too narrow, by our tests."], "caution": "Some of these results are doubtful; see the notes after them.", "values": {"host_band_gap_eV": 1.98, "stable_charges": [3, 1, 0, -1], "further_charges_may_be_stable": true, "transition_levels": [{"charges": "+3/+1", "above_valence_band_eV": 0.05, "below_conduction_band_eV": 1.92}, {"charges": "+1/0", "above_valence_band_eV": 0.9, "below_conduction_band_eV": 1.08}, {"charges": "0/-1", "above_valence_band_eV": 1.38, "below_conduction_band_eV": 0.59}]}, "structure": {"cell": {"a": 5.368, "c": 10.417}, "sites": [["Mg", "2a", 0, 0, 0], ["Be", "2c", 0, 0.5, 0.25], ["Si", "2b", 0, 0, 0.5], ["Si", "2d", 0, 0.5, 0.75], ["P", "8g", 0.2288, 0.2354, 0.3657]], "relaxed_in": "r²SCAN", "starting_structure": "a calculated one from the Open Quantum Materials Database"}, "ground_state": {"method": "r²SCAN", "program": "our DFT code", "energy_above_hull_meV_per_atom": 54, "magnetic_order": "none"}, "notes_on_the_results": {"notes": ["VASP then ran HSE06 on five of the defect's structures and on the perfect cell, with the atoms held. Those are the states that were stable in r²SCAN or might become so, and the hybrid hasn't tested any other charge. The valence-band top is the perfect cell's highest level, moved by r²SCAN's step from its k-point to the true top, and the gap of 2.0 eV is HSE06's by our DFT code.", "As the Fermi level rises through the gap, the defect's charge goes from +3 to +1, then 0, then −1. (+3/+1) lies 0.05 eV above the valence-band top and 1.92 eV below the conduction-band bottom. It takes more than one electron at once, but there the charge +2 lies 0.01 eV higher, so near that a negative U isn't shown. (+1/0) lies 0.90 eV above the valence-band top and 1.08 eV below the conduction-band bottom. (0/−1) lies 1.38 eV above the valence-band top and 0.59 eV below the conduction-band bottom.", "Counting from the valence-band top, the study from r²SCAN's energies, in the same gap, has (+2/+1) at 0.05 eV; (+1/0) at 0.93 eV; (0/−1) at 1.45 eV. Not all of that study's levels are settled.", "At a charge of +3, its nearest Be (at first 2.23 Å away) moves about 0.55 Å outwards, its 2 nearest Si (at first 2.26 Å away) move about 0.55 Å outwards, and its nearest Mg (at first 2.47 Å away) moves about 0.05 Å inwards. At a charge of +1, its nearest Be (at first 2.23 Å away) moves about 0.55 Å outwards, its 2 nearest Si (at first 2.26 Å away) move by up to 0.2 Å outwards and 0.2 Å inwards, and its nearest Mg (at first 2.47 Å away) moves about 0.6 Å inwards. At a charge of 0, with one unpaired electron and 51% of the atoms' spin on two Si, its nearest Be (at first 2.23 Å away) moves about 0.55 Å outwards, its 2 nearest Si (at first 2.26 Å away) move by up to 0.2 Å inwards, and its nearest Mg (at first 2.47 Å away) moves about 0.7 Å inwards. At a charge of −1, its nearest Be (at first 2.23 Å away) moves about 0.5 Å outwards, its 2 nearest Si (at first 2.26 Å away) move about 0.1 Å inwards, and its nearest Mg (at first 2.47 Å away) moves about 0.85 Å inwards.", "That near the valence-band top, and at so high a charge, (+3/+1) may not lie in the gap at all, given the error of the correction for the cell's size."]}, "run_times": {"this_property": ["Our DFT code, r²SCAN single point (8 atoms, 75 k-points): 4 s on 4 vCPUs (Intel Xeon 6975P-C).", "Our DFT code, HSE06 single point with band energies (8 atoms, 75 k-points, bands at 4 k-points): 44 s on 16 vCPUs (Intel Xeon).", "Our DFT code, r²SCAN single point with band energies (8 atoms, 128 k-points, bands at 4 k-points): 4 s on 4 vCPUs (AMD EPYC 9R45).", "Our DFT code, r²SCAN DFPT Γ-point phonons, permittivity and Born charges with their ground state (8 atoms, 5×5×5 k-mesh, further k-points of its own for the field's response): 52 s on 4 vCPUs (Intel Xeon 6975P-C).", "pydefect, finite-size charge corrections, 18 runs: 2 to 3 s each on 4 vCPUs, summing to 37 s.", "Its runs, timed or not, include those on the perfect crystal, and the semilocal search for the defect's structures."]}}